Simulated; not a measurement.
{"formula": "Ca2CeThN4", "space_group": "P2/m", "property": "band gap", "method": {"name": "HSE06, without phonons or spin–orbit coupling, but for the values that name the coupling", "program": "dft", "known_error": "In our three tests on gaps that end in an empty f level, HSE06 without spin–orbit coupling lay 0 to 1.1 eV above the measured optical gap."}, "notes": ["The change that spin–orbit coupling makes to the gap is from HSE06 made self-consistent with it.", "Coordinates of k are in the reciprocal axes of the conventional cell."], "values": {"band_gap_eV": 2.2, "gap_type": "direct", "valence_top_at": "zone-boundary point k = (0.5, 0.5, −0.5)", "conduction_bottom_at": "zone-boundary point k = (0.5, 0.5, −0.5)", "least_direct_gap_eV": 2.2, "band_gap_with_spin_orbit_eV": 1.95, "least_direct_gap_with_spin_orbit_eV": 1.95}, "structure": {"cell": {"a": 6.116, "b": 3.617, "c": 6.26, "beta": 109.93}, "sites": [["Ca", "1a", 0, 0, 0], ["Ca", "1f", 0, 0.5, 0.5], ["Ce", "1e", 0.5, 0.5, 0], ["Th", "1g", 0.5, 0, 0.5], ["N", "2m", 0.2773, 0, 0.7627], ["N", "2n", 0.2756, 0.5, 0.2546]], "relaxed_in": "r²SCAN", "starting_structure": "a calculated one from the Alexandria database"}, "ground_state": {"method": "r²SCAN", "program": "dft", "energy_above_hull_meV_per_atom": 12, "band_gap_eV": 1.38, "band_gap_with_spin_orbit_eV": 1.11, "magnetic_order": "none"}, "run_times": {"this_property": ["HSE06 single point with band energies, 2 runs (8 atoms, bands at 2 k-points): 27 s (45 k-points) and 59 s (128 k-points) on 16 vCPUs (Intel Xeon).", "HSE06+SOC single point with band energies (8 atoms, 45 k-points, bands at 2 k-points): 3.2 min on 16 vCPUs (Intel Xeon).", "Together these used 75 vCPU-minutes."]}}